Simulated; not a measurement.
{"formula": "FeCoRhZn", "space_group": "F-43m", "property": "relaxed structure and formation energy", "method": {"name": "r²SCAN", "program": "dft", "known_error": "On magnetic metals in our tests, it missed measured formation enthalpies by 0.08 eV per atom and volumes by 2% on average. Its competing phases and elements may have used any of our builds. Put on one zero, their energies agreed within 0.13 meV per atom in nine of ten, but about one magnetic run in fifty ended in another state."}, "notes": ["A learned potential took the relaxation's first steps, and DFT finished it. No distortion of lower symmetry was looked for, except any that an order of spins or orbitals brings, so the crystal may be unstable against one.", "The hull is built from a list of measured and predicted phases of these elements, in the same method. Most of those were relaxed by a learned potential and then loosely by DFT, which in a few left the potential's cell as it was.", "In our tests the cohesive energies of 22 transition metals missed by 0.4 eV per atom on average, and a compound carries its elements' errors in proportion.", "The states at the Fermi level are averaged over about 0.1 eV.", "Our list of phases has no other structure of this formula, so none was compared.", "r²SCAN puts the magnetic metals Cr, Fe and Co too low in energy beside many of their compounds, so one that has been made can seem unstable, most of all where that element is among its competing phases. In our tests, the formation energies of CoSb, Co₂P, Zr₂Co, HfCo₂, FeGe, FeSi and Cr₃Si lay about 0.1 to 0.2 eV per atom above measured ones, but those of Pt's alloys with Cr or Fe (CrPt₃, FePt, FePt₃ and Fe₃Pt) lay about as far below.", "r²SCAN can give a metal moments that are too large, or that the real one lacks, and can choose the wrong order."], "structure": {"cell": {"a": 5.838}, "sites": [["Fe", "4a", 0, 0, 0], ["Co", "4c", 0.25, 0.25, 0.25], ["Rh", "4d", 0.75, 0.75, 0.75], ["Zn", "4b", 0.5, 0.5, 0.5]], "relaxed_in": "r²SCAN", "before_relaxation": {"source": "a calculated one from the Open Quantum Materials Database", "space_group": "F-43m", "cell": {"a": 5.868}, "sites": [["Fe", "4a", 0, 0, 0], ["Co", "4c", 0.25, 0.25, 0.25], ["Rh", "4d", 0.75, 0.75, 0.75], ["Zn", "4b", 0.5, 0.5, 0.5]]}}, "values": {"formation_energy_eV_per_atom": -0.223, "energy_above_hull_meV_per_atom": 104, "cohesive_energy_eV_per_atom": 4.3, "band_gap_eV": 0.0, "states_at_fermi_level_per_eV_per_atom": 0.5, "unenhanced_sommerfeld_coefficient_mJ_per_K2_per_mol_of_atoms": 1.18, "density_g_per_cm3": 9.45, "volume_Å3_per_atom": 12.44, "magnetic_order": "ferromagnetic", "kind_of_order_is_decided_in_this_method": true, "net_moment_μB_per_formula_unit": 4.83, "dimensions_of_bonding": 3, "is_polar": false, "nearest_neighbours_Å": {"Co–Zn": 2.53, "Fe–Co": 2.53, "Fe–Rh": 2.53}, "neighbours": {"Fe": "4 Co at 2.53 Å, 4 Rh at 2.53 Å and 6 Zn at 2.92 Å", "Co": "4 Fe at 2.53 Å, 4 Zn at 2.53 Å and 6 Rh at 2.92 Å", "Rh": "4 Fe at 2.53 Å, 4 Zn at 2.53 Å and 6 Co at 2.92 Å", "Zn": "4 Co at 2.53 Å, 4 Rh at 2.53 Å and 6 Fe at 2.92 Å"}, "lowest_mixture_of_other_formulas": [{"formula": "FeCo", "space_group": "Pm-3m", "share_of_atoms": 0.5, "formation_energy_eV_per_atom": -0.219, "structure_is_from": "the Materials Project"}, {"formula": "RhZn", "space_group": "Pm-3m", "share_of_atoms": 0.5, "formation_energy_eV_per_atom": -0.436, "structure_is_from": "the Materials Project"}], "energy_above_that_mixture_meV_per_atom": 104}, "notes_on_the_results": {"notes": ["The formation energy is relative to ferromagnetic bcc Fe, ferromagnetic fcc Co (lower in r²SCAN than its usual form), fcc Rh and hcp Zn."]}, "run_times": {"relaxation_and_ground_state": ["The learned potential PET-OMat, first guess at the structure, which DFT may not use (4 atoms): 8 s on 4 vCPUs (AMD EPYC).", "r²SCAN single point, 9 runs: from 7 s (4 atoms, 6×6×6 k-mesh, spin-polarised) to 33 s (8 atoms, 864 k-points, spin-polarised) on 4 vCPUs (Intel Xeon), summing to 2.5 min.", "r²SCAN single point, 5 runs (16 atoms, spin-polarised): from 12 s (256 k-points, light settings) to 1.8 min (432 k-points) on 16 vCPUs (Intel Xeon), summing to 3.5 min.", "r²SCAN relaxation (4 atoms, 9×9×9 k-mesh, spin-polarised, 5 steps): 13 s on 4 vCPUs (Intel Xeon).", "r²SCAN relaxation, 4 runs (spin-polarised): from 12 s (4 atoms, 16×16×16 k-mesh, 3 steps) to 75 s (16 atoms, 432 k-points, 4 steps) on 16 vCPUs (Intel Xeon), summing to 2.8 min.", "r²SCAN single point with band energies (4 atoms, 16×16×16 k-mesh, bands at 145 k-points, spin-polarised): 43 s on 4 vCPUs (Intel Xeon).", "Together these used 1.9 vCPU-hours."]}}